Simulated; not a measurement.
{"formula": "Pd4CuGa", "space_group": "Cmmm", "property": "orbital make-up of the electronic states", "method": {"name": "r²SCAN, with Löwdin's projections of the states", "program": "our DFT code", "known_error": "In our tests on 61 crystals, our DFT code and VASP agreed within 0.05 eV on a centre and 1 point on a share nine times in ten, but another choice of orbitals often changes a share by 10 to 60% of itself, and typically moves a centre by 0.1 eV, or by 0.3 for an early metal's d and 0.7 for a metal's p."}, "notes": ["Our DFT code projects the states on free atoms' orbitals, made orthogonal by Löwdin's method, and our own script averages over energy, so counts and shares are approximate.", "A shell's centre is the mean energy of the middle 80% of its filled states, over all its element's atoms, and its marks are the means around their 10% and 90% points. Its count includes its share of the bonds, so a formally empty shell has one too.", "Energies are from the Fermi level, and states are counted down to −12 eV, or −17 for Ga 4s and Ga 4p. A shell may have gaps between its marks, so its centre is a mean and needn't be a level. Weight in a distant band can pull a mark far out, and the centre too.", "Densities of states are of both spins, and are converged to about 5%, except beside narrow peaks and in dips. Those at the Fermi level are averaged over about 0.1 eV, so beside a steep edge they take in its tail.", "The rest of the states lies in shells that aren't named, such as most elements' outer s, or in no orbital, as between the atoms. Most metals' empty p shells aren't projected on, so their neighbours' counts and shares take in part of that weight."], "values": {"filled_shells": {"Pd 4d": {"electrons_per_atom": 9.4, "centre_eV": -2.73, "lower_mark_eV": -4.7, "upper_mark_eV": -0.9}, "Cu 3d": {"electrons_per_atom": 9.7, "centre_eV": -2.36, "lower_mark_eV": -4.0, "upper_mark_eV": -1.0}, "Ga 4s": {"electrons_per_atom": 1.2, "centre_eV": -7.21, "lower_mark_eV": -8.8, "upper_mark_eV": -1.7}, "Ga 4p": {"electrons_per_atom": 2.1, "centre_eV": -4.16, "lower_mark_eV": -5.9, "upper_mark_eV": -1.3}}, "states_at_the_fermi_level_per_eV_per_atom": 0.33, "mean_states_per_eV_per_atom_in_ranges_from_the_fermi_level": {"−1.5 to 0 eV": 1.31, "−0.3 to 0 eV": 0.32, "0 to 0.3 eV": 0.31, "0 to 1.5 eV": 0.29}, "shares_at_the_fermi_level_percent": {"Pd 4d": 56, "Ga 4p": 12, "Cu 3d": 7, "Ga 4s": 5, "the rest": 20}, "states_at_the_fermi_level_per_eV_per_atom_of_its_element": {"Pd 4d": 0.27, "Cu 3d": 0.15, "Ga 4s": 0.1, "Ga 4p": 0.23}}, "structure": {"cell": {"a": 4.076, "b": 10.214, "c": 4.065}, "sites": [["Pd", "4i", 0, 0.3455, 0], ["Pd", "4j", 0, 0.1545, 0.5], ["Cu", "2a", 0, 0, 0], ["Ga", "2c", 0.5, 0, 0.5]], "relaxed_in": "r²SCAN", "starting_structure": "a calculated one from the Open Quantum Materials Database"}, "ground_state": {"method": "r²SCAN", "program": "our DFT code", "energy_above_hull_meV_per_atom": 0, "magnetic_order": "none"}, "notes_on_the_results": {"notes": ["Within 1.5 eV of the Fermi level the density of states, per eV and atom and averaged over about 0.1 eV, is highest (2.09) at the lower end of that range. Within 1.5 eV of the Fermi level it is lowest (0.28) at +1.05 eV."]}, "run_times": {"this_property": ["Our DFT code, r²SCAN single point with density of states (6 atoms, 9×9×9 k-mesh, 4,624-point k-mesh for the density of states): 21 s on 16 vCPUs (AMD EPYC)."]}}